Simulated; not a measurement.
{"material": "amorphous BeO on InP", "family": "amorphous insulators on silicon, germanium and other cubic channels", "design": {"channel": "InP", "host": "Be", "guest": null, "share": 0.5, "nitrogen": 0}, "what": "one periodic stack of amorphous BeO and InP(001), with two interfaces", "formula": "Be105In48O117P40", "method": "A stack is periodic, with two abrupt interfaces on InP(001), and has no native oxide, interlayer, hydrogen or fixed charge. Both of the channel's faces end in In. The insulator has just enough extra anions to take the electrons of the faces' cut bonds. The insulator was melted and quenched between the faces by the learned potential PET-MAD, with every mass set to 25 u, under restraints that keep the channel whole, its back bonds free of anions, the anions apart and the film unpolarised. Then r²SCAN relaxed it for up to about eight steps at one k-point, with the channel's inner planes held, and lined up the two sides by the potentials at their atoms. The insulator's edges are medians over 6 cells of the glass alone, which PET-MAD quenched and r²SCAN relaxed. They are from PBE0 with 1/ε∞ of exact exchange, in one snapshot of PET-MAD's zero-point and 300 K vibrations. The channel's edges are HSE06's at r²SCAN's lattice, with the valence edge raised as spin–orbit coupling raises r²SCAN's. The code is our DFT code, but for the channel's lattice and spin–orbit shift and the glass's ε∞, which are VASP's.", "check_against_measurements": {"summary": "This method failed its check, against internal photoemission from one group on 12 channels and photoemission from seven groups on silicon. Between channels, a change in the insulator's conduction edge over the channel's valence edge was 0.68 eV off (root mean square), where 0.5 was allowed and predicting no change gives 0.70. A change of insulator was 0.69 eV off for electrons, against 0.64, and 0.87 for holes, against 0.92. Without silica, both were about twice as far off as predicting no change. Against internal photoemission, the conduction edges of insulators other than silica lay 0.5 eV too low on silicon, on average, and 0.5 eV too high on germanium. Barriers for holes were 0.7 eV too high on average, and Al₂O₃'s and HfO₂'s on silicon 0.9 to 2.3 eV too high. Nine of the alloy channels weren't compared, SiGe among them. The channel's gap, which the barrier for electrons subtracts, is unchecked, as are the density, the permittivity and the bonds.", "properties": {}}, "caveats": ["The potential feels no long-range field, and it sets where the ions near the interface end up, and so the interface's dipole. Melting eight pairs again in r²SCAN moved their mean barriers by up to 0.7 eV, and the standard errors leave that out.", "A stack has a gap if r²SCAN gives it over 0.3 eV at its one k-point. The others are averaged in, and the mean is unsound if they are the majority.", "By our own rule, a cell is partly crystallised if its cations' strongest Bragg peak is over half a perfect crystal's. Glassy ones have 0.15 to 0.4 of it, and some lie between.", "The hybrid's gaps of these glasses can miss those of real films by about 2 eV either way. Silica's is 9.9 eV against a measured 8.9 (Afanas'ev and Stesmans, 2000)."], "this_stack": {"electron_barrier_ev": 3.495, "hole_barrier_ev": 3.511, "r2scan_gap_at_one_k_point_ev": 1.874}, "mean_of_all_stacks": {"electron_barrier_ev": 4.025, "hole_barrier_ev": 2.981, "percent_with_a_gap": 100.0}, "partly_crystallised": false, "strongest_bragg_peak_of_the_cations": 0.118, "mean_atom_of_the_channel_faces": {"bonds_to_insulator_anions": 2.375, "bonds_to_insulator_cations": 0.375, "bonds_along_the_face": 0.0, "share_with_under_four_bonds": 0.0}, "largest_force_left_ev_angstrom": 0.103, "quench_ps": 15.3, "structure_from_learned_potential": {"lattice_angstrom": [[11.81, 0.0, 0.0], [0.0, 11.81, 0.0], [0.0, 0.0, 31.396]], "sites_fractional": [["In", 0.021, 0.0222, 0.4614], ["In", 0.2645, 0.2683, 0.4581], ["In", 0.9799, 0.4853, 0.4823], ["In", 0.2614, 0.7374, 0.4756], ["In", 0.5361, 0.028, 0.4645], ["In", 0.7433, 0.2556, 0.4707], ["In", 0.4883, 0.5057, 0.4816], ["In", 0.7291, 0.736, 0.4673], ["P", 0.1169, 0.3904, 0.4225], ["P", 0.3861, 0.1256, 0.4201], ["P", 0.136, 0.8683, 0.4265], ["P", 0.3804, 0.623, 0.4247], ["P", 0.6156, 0.3819, 0.4263], ["P", 0.8719, 0.1318, 0.4222], ["P", 0.6298, 0.8766, 0.4211], ["P", 0.8783, 0.6218, 0.4266], ["In", 0.003, 0.2559, 0.3764], ["In", 0.2525, 0.9987, 0.3768], ["In", 0.0015, 0.7474, 0.3785], ["In", 0.2504, 0.5042, 0.3766], ["In", 0.5075, 0.2571, 0.3753], ["In", 0.7556, 0.0037, 0.3748], ["In", 0.4984, 0.749, 0.3761], ["In", 0.7492, 0.4994, 0.3787], ["P", 0.125, 0.125, 0.3291], ["P", 0.375, 0.375, 0.3291], ["P", 0.125, 0.625, 0.3291], ["P", 0.375, 0.875, 0.3291], ["P", 0.625, 0.125, 0.3291], ["P", 0.875, 0.375, 0.3291], ["P", 0.625, 0.625, 0.3291], ["P", 0.875, 0.875, 0.3291], ["In", 0.0, 0.0, 0.2821], ["In", 0.25, 0.25, 0.2821], ["In", 0.0, 0.5, 0.2821], ["In", 0.25, 0.75, 0.2821], ["In", 0.5, 0.0, 0.2821], ["In", 0.75, 0.25, 0.2821], ["In", 0.5, 0.5, 0.2821], ["In", 0.75, 0.75, 0.2821], ["P", 0.125, 0.375, 0.2351], ["P", 0.375, 0.125, 0.2351], ["P", 0.125, 0.875, 0.2351], ["P", 0.375, 0.625, 0.2351], ["P", 0.625, 0.375, 0.2351], ["P", 0.875, 0.125, 0.2351], ["P", 0.625, 0.875, 0.2351], ["P", 0.875, 0.625, 0.2351], ["In", 0.0, 0.25, 0.1881], ["In", 0.25, 0.0, 0.1881], ["In", 0.0, 0.75, 0.1881], ["In", 0.25, 0.5, 0.1881], ["In", 0.5, 0.25, 0.1881], ["In", 0.75, 0.0, 0.1881], ["In", 0.5, 0.75, 0.1881], ["In", 0.75, 0.5, 0.1881], ["P", 0.125, 0.125, 0.1411], ["P", 0.375, 0.375, 0.1411], ["P", 0.125, 0.625, 0.1411], ["P", 0.375, 0.875, 0.1411], ["P", 0.625, 0.125, 0.1411], ["P", 0.875, 0.375, 0.1411], ["P", 0.625, 0.625, 0.1411], ["P", 0.875, 0.875, 0.1411], ["In", 0.0025, 0.9965, 0.0922], ["In", 0.2544, 0.2453, 0.0925], ["In", 0.005, 0.5005, 0.0931], ["In", 0.2436, 0.7543, 0.094], ["In", 0.5022, 0.0024, 0.092], ["In", 0.7488, 0.2498, 0.0953], ["In", 0.5002, 0.4988, 0.0962], ["In", 0.7501, 0.7565, 0.0917], ["P", 0.133, 0.373, 0.0447], ["P", 0.3836, 0.1296, 0.0419], ["P", 0.1242, 0.8742, 0.0424], ["P", 0.3625, 0.6127, 0.0537], ["P", 0.6264, 0.3766, 0.0493], ["P", 0.8699, 0.1243, 0.0484], ["P", 0.6248, 0.8818, 0.0422], ["P", 0.8969, 0.6448, 0.0481], ["In", 0.9845, 0.261, 0.0052], ["In", 0.2751, 0.9784, 0.9987], ["In", 0.002, 0.76, 0.9839], ["In", 0.2656, 0.4858, 0.9934], ["In", 0.5079, 0.2654, 0.9949], ["In", 0.7476, 0.018, 0.9943], ["In", 0.4893, 0.7346, 0.0088], ["In", 0.7593, 0.5149, 0.0151], ["Be", 0.8622, 0.9333, 0.9271], ["O", 0.8493, 0.4304, 0.6607], ["Be", 0.8567, 0.255, 0.5946], ["Be", 0.0534, 0.1671, 0.7619], ["O", 0.0791, 0.1952, 0.5597], ["Be", 0.2828, 0.604, 0.6181], ["Be", 0.8784, 0.8891, 0.6416], ["Be", 0.9889, 0.5903, 0.7401], ["Be", 0.4778, 0.2442, 0.7702], ["Be", 0.4503, 0.5278, 0.9469], ["Be", 0.308, 0.2286, 0.6999], ["O", 0.9146, 0.634, 0.6937], ["Be", 0.2888, 0.7345, 0.9556], ["Be", 0.671, 0.2512, 0.7393], ["O", 0.8007, 0.8273, 0.6761], ["Be", 0.0377, 0.9076, 0.5567], ["O", 0.0622, 0.1643, 0.646], ["Be", 0.3427, 0.1198, 0.8178], ["Be", 0.8914, 0.1504, 0.9174], ["Be", 0.8898, 0.2469, 0.7604], ["Be", 0.0287, 0.8426, 0.8723], ["O", 0.5002, 0.4174, 0.6886], ["O", 0.9879, 0.2777, 0.7927], ["O", 0.4755, 0.146, 0.8163], ["O", 0.0634, 0.3941, 0.6607], ["O", 0.3673, 0.3635, 0.586], ["O", 0.7662, 0.5108, 0.5595], ["Be", 0.8251, 0.5307, 0.6899], ["O", 0.1652, 0.6671, 0.6406], ["Be", 0.841, 0.8808, 0.8447], ["O", 0.6623, 0.0874, 0.5897], ["O", 0.8822, 0.4022, 0.9828], ["Be", 0.0016, 0.6269, 0.8285], ["O", 0.602, 0.9161, 0.6977], ["O", 0.6426, 0.5912, 0.4907], ["Be", 0.4868, 0.7186, 0.6498], ["Be", 0.8727, 0.0602, 0.7101], ["Be", 0.109, 0.7906, 0.6184], ["Be", 0.3404, 0.1136, 0.5623], ["O", 0.4631, 0.573, 0.8094], ["Be", 0.1631, 0.1729, 0.5229], ["Be", 0.1389, 0.6865, 0.9004], ["O", 0.352, 0.5093, 0.7356], ["O", 0.3578, 0.6187, 0.9577], ["Be", 0.169, 0.5201, 0.5364], ["O", 0.8168, 0.2172, 0.6425], ["Be", 0.9118, 0.7731, 0.6932], ["O", 0.2028, 0.5447, 0.5822], ["O", 0.7967, 0.2625, 0.9214], ["O", 0.5643, 0.2464, 0.6293], ["Be", 0.5044, 0.4496, 0.8128], ["O", 0.4718, 0.158, 0.5691], ["O", 0.2635, 0.1024, 0.6091], ["O", 0.7044, 0.5447, 0.7053], ["O", 0.9777, 0.5617, 0.6137], ["O", 0.6102, 0.2096, 0.8832], ["Be", 0.4057, 0.5213, 0.6871], ["O", 0.3728, 0.7854, 0.5252], ["Be", 0.6867, 0.6508, 0.6248], ["O", 0.6361, 0.5294, 0.627], ["Be", 0.6137, 0.8716, 0.8165], ["O", 0.7428, 0.6944, 0.9147], ["O", 0.5518, 0.5679, 0.9192], ["O", 0.798, 0.0518, 0.9283], ["Be", 0.496, 0.2893, 0.5856], ["O", 0.7413, 0.3067, 0.5783], ["O", 0.6374, 0.6332, 0.9894], ["Be", 0.4004, 0.6919, 0.5582], ["Be", 0.3308, 0.787, 0.7155], ["Be", 0.1149, 0.1352, 0.9276], ["O", 0.5179, 0.3716, 0.7754], ["O", 0.874, 0.5893, 0.8578], ["Be", 0.3252, 0.8102, 0.6331], ["Be", 0.8301, 0.271, 0.8725], ["O", 0.3668, 0.2803, 0.7394], ["Be", 0.5129, 0.6854, 0.7328], ["Be", 0.2481, 0.6621, 0.837], ["O", 0.9084, 0.878, 0.8865], ["O", 0.4956, 0.6272, 0.6876], ["Be", 0.6752, 0.8327, 0.6703], ["Be", 0.8199, 0.388, 0.55], ["O", 0.1033, 0.4095, 0.5269], ["Be", 0.694, 0.5741, 0.7518], ["Be", 0.8788, 0.5862, 0.5753], ["Be", 0.3999, 0.7846, 0.8032], ["O", 0.0556, 0.7172, 0.8625], ["Be", 0.2067, 0.0825, 0.7169], ["Be", 0.2152, 0.8906, 0.8214], ["Be", 0.7818, 0.0286, 0.586], ["O", 0.3581, 0.3866, 0.4974], ["Be", 0.7114, 0.607, 0.5312], ["Be", 0.0427, 0.3252, 0.5561], ["O", 0.8119, 0.6802, 0.6076], ["Be", 0.8783, 0.9097, 0.7564], ["Be", 0.0153, 0.5023, 0.938], ["O", 0.9179, 0.0186, 0.6641], ["O", 0.3603, 0.8333, 0.9756], ["Be", 0.9909, 0.1843, 0.829], ["Be", 0.6636, 0.9637, 0.7378], ["Be", 0.0405, 0.9568, 0.8096], ["O", 0.1073, 0.9343, 0.8549], ["Be", 0.572, 0.5382, 0.8735], ["O", 0.058, 0.0889, 0.8056], ["O", 0.7926, 0.9908, 0.7377], ["Be", 0.5717, 0.3167, 0.6714], ["O", 0.6517, 0.6244, 0.8466], ["O", 0.2254, 0.083, 0.9482], ["Be", 0.6857, 0.1749, 0.9248], ["O", 0.3839, 0.7063, 0.6098], ["O", 0.5528, 0.4183, 0.8564], ["O", 0.86, 0.3579, 0.5038], ["O", 0.2296, 0.6082, 0.8811], ["Be", 0.7611, 0.3822, 0.7979], ["Be", 0.4914, 0.9347, 0.673], ["Be", 0.1609, 0.0605, 0.8439], ["O", 0.9566, 0.6225, 0.9395], ["Be", 0.6471, 0.6364, 0.9413], ["O", 0.002, 0.1705, 0.9466], ["O", 0.9406, 0.1555, 0.7314], ["Be", 0.5625, 0.0853, 0.7863], ["O", 0.1662, 0.1575, 0.881], ["Be", 0.1155, 0.8758, 0.729], ["Be", 0.1312, 0.1267, 0.6035], ["Be", 0.9246, 0.6692, 0.6392], ["O", 0.2292, 0.3962, 0.8632], ["O", 0.9693, 0.8393, 0.7307], ["O", 0.1209, 0.9928, 0.7052], ["Be", 0.5971, 0.5255, 0.6765], ["O", 0.1488, 0.628, 0.5065], ["O", 0.5571, 0.3977, 0.565], ["O", 0.2759, 0.0123, 0.8227], ["O", 0.13, 0.5661, 0.7172], ["Be", 0.6656, 0.4458, 0.5876], ["O", 0.8818, 0.8869, 0.9716], ["O", 0.3731, 0.1971, 0.8869], ["Be", 0.9174, 0.1305, 0.6359], ["O", 0.2894, 0.7829, 0.8276], ["O", 0.1679, 0.1932, 0.7385], ["Be", 0.3425, 0.0735, 0.6473], ["Be", 0.6406, 0.3262, 0.8638], ["O", 0.6264, 0.1531, 0.9685], ["Be", 0.2184, 0.5118, 0.7522], ["Be", 0.4009, 0.9132, 0.5344], ["O", 0.3305, 0.5102, 0.6473], ["Be", 0.6893, 0.2147, 0.6094], ["Be", 0.4501, 0.4667, 0.5699], ["O", 0.2428, 0.5773, 0.7984], ["Be", 0.9939, 0.0804, 0.5584], ["O", 0.8858, 0.118, 0.5843], ["O", 0.2754, 0.2293, 0.8125], ["O", 0.9425, 0.3552, 0.5858], ["O", 0.9772, 0.9832, 0.5231], ["O", 0.0673, 0.7847, 0.5657], ["Be", 0.4361, 0.3973, 0.7363], ["O", 0.7704, 0.2808, 0.7685], ["O", 0.4199, 0.409, 0.9681], ["O", 0.9476, 0.6082, 0.5329], ["Be", 0.311, 0.3881, 0.632], ["O", 0.948, 0.4197, 0.9054], ["Be", 0.5614, 0.667, 0.8094], ["Be", 0.1064, 0.5755, 0.6123], ["Be", 0.0348, 0.4034, 0.7825], ["Be", 0.7891, 0.3215, 0.6706], ["Be", 0.8636, 0.6457, 0.9061], ["Be", 0.7894, 0.7878, 0.5766], ["O", 0.2029, 0.7807, 0.7113], ["O", 0.6116, 0.7542, 0.6378], ["Be", 0.127, 0.2815, 0.6603], ["Be", 0.3302, 0.3262, 0.5395], ["O", 0.6096, 0.9675, 0.7836], ["O", 0.9872, 0.6659, 0.7814], ["Be", 0.2609, 0.2684, 0.8591], ["O", 0.7432, 0.7376, 0.5348], ["O", 0.2212, 0.8698, 0.62], ["Be", 0.5346, 0.1097, 0.6125], ["Be", 0.0096, 0.7923, 0.7767], ["O", 0.1588, 0.748, 0.9435], ["O", 0.3982, 0.7326, 0.7538], ["O", 0.041, 0.4879, 0.8276], ["O", 0.7186, 0.8406, 0.8445], ["Be", 0.7646, 0.5678, 0.8306], ["Be", 0.5752, 0.0892, 0.5434], ["O", 0.6135, 0.6713, 0.7621], ["O", 0.1455, 0.4787, 0.9418], ["O", 0.3175, 0.0976, 0.6937], ["O", 0.9849, 0.7941, 0.6445], ["Be", 0.0586, 0.4562, 0.7035], ["Be", 0.0521, 0.6839, 0.5352], ["Be", 0.2808, 0.1297, 0.9075], ["O", 0.173, 0.3968, 0.7738], ["Be", 0.2096, 0.4867, 0.8974], ["O", 0.432, 0.5735, 0.5443], ["Be", 0.1835, 0.4599, 0.8217], ["O", 0.7628, 0.3561, 0.8467], ["O", 0.9132, 0.1753, 0.8664], ["O", 0.8175, 0.906, 0.5949], ["Be", 0.4896, 0.1854, 0.8659], ["O", 0.6374, 0.1388, 0.5009], ["Be", 0.0477, 0.046, 0.6721], ["O", 0.0842, 0.0035, 0.5875], ["O", 0.1199, 0.8752, 0.7808], ["O", 0.9163, 0.8944, 0.8038], ["O", 0.2839, 0.2083, 0.5317], ["O", 0.5171, 0.9709, 0.5264], ["O", 0.1332, 0.1491, 0.4776], ["Be", 0.9497, 0.4762, 0.8626], ["Be", 0.8668, 0.3636, 0.9371], ["O", 0.2585, 0.2961, 0.6613], ["Be", 0.1622, 0.6714, 0.6903], ["O", 0.4644, 0.0258, 0.6397], ["O", 0.3043, 0.9875, 0.5489], ["Be", 0.6971, 0.7328, 0.871], ["Be", 0.2241, 0.9723, 0.589], ["Be", 0.9567, 0.4297, 0.6312], ["O", 0.5757, 0.1679, 0.7493], ["O", 0.5163, 0.7901, 0.8225], ["O", 0.756, 0.5088, 0.7878], ["Be", 0.3659, 0.5915, 0.7767], ["O", 0.9731, 0.4548, 0.7414], ["O", 0.4036, 0.828, 0.6742], ["O", 0.6812, 0.3014, 0.6954], ["Be", 0.2429, 0.2784, 0.7688]]}, "structure_after_r2scan": {"lattice_angstrom": [[11.81, 0.0, 0.0], [0.0, 11.81, 0.0], [0.0, 0.0, 31.396]], "sites_fractional": [["In", 0.0159, 0.0177, 0.4607], ["In", 0.2593, 0.2642, 0.4578], ["In", 0.9749, 0.4797, 0.4819], ["In", 0.2547, 0.7312, 0.4759], ["In", 0.5315, 0.0223, 0.4643], ["In", 0.7376, 0.2496, 0.4714], ["In", 0.4823, 0.5002, 0.4813], ["In", 0.7236, 0.7301, 0.467], ["P", 0.1137, 0.3886, 0.4226], ["P", 0.3828, 0.1227, 0.4204], ["P", 0.1329, 0.8642, 0.4268], ["P", 0.3768, 0.6204, 0.4249], ["P", 0.6122, 0.3781, 0.4271], ["P", 0.8677, 0.1299, 0.4224], ["P", 0.6273, 0.8733, 0.4208], ["P", 0.8754, 0.6188, 0.427], ["In", 0.0008, 0.2533, 0.3765], ["In", 0.2495, 0.996, 0.3769], ["In", 0.9986, 0.7449, 0.3783], ["In", 0.2481, 0.5018, 0.3765], ["In", 0.5049, 0.2539, 0.3755], ["In", 0.753, 0.0013, 0.3746], ["In", 0.4954, 0.7462, 0.376], ["In", 0.7461, 0.4964, 0.379], ["P", 0.125, 0.125, 0.3291], ["P", 0.375, 0.375, 0.3291], ["P", 0.125, 0.625, 0.3291], ["P", 0.375, 0.875, 0.3291], ["P", 0.625, 0.125, 0.3291], ["P", 0.875, 0.375, 0.3291], ["P", 0.625, 0.625, 0.3291], ["P", 0.875, 0.875, 0.3291], ["In", 0.0, 0.0, 0.2821], ["In", 0.25, 0.25, 0.2821], ["In", 0.0, 0.5, 0.2821], ["In", 0.25, 0.75, 0.2821], ["In", 0.5, 0.0, 0.2821], ["In", 0.75, 0.25, 0.2821], ["In", 0.5, 0.5, 0.2821], ["In", 0.75, 0.75, 0.2821], ["P", 0.125, 0.375, 0.2351], ["P", 0.375, 0.125, 0.2351], ["P", 0.125, 0.875, 0.2351], ["P", 0.375, 0.625, 0.2351], ["P", 0.625, 0.375, 0.2351], ["P", 0.875, 0.125, 0.2351], ["P", 0.625, 0.875, 0.2351], ["P", 0.875, 0.625, 0.2351], ["In", 0.0, 0.25, 0.1881], ["In", 0.25, 0.0, 0.1881], ["In", 0.0, 0.75, 0.1881], ["In", 0.25, 0.5, 0.1881], ["In", 0.5, 0.25, 0.1881], ["In", 0.75, 0.0, 0.1881], ["In", 0.5, 0.75, 0.1881], ["In", 0.75, 0.5, 0.1881], ["P", 0.125, 0.125, 0.1411], ["P", 0.375, 0.375, 0.1411], ["P", 0.125, 0.625, 0.1411], ["P", 0.375, 0.875, 0.1411], ["P", 0.625, 0.125, 0.1411], ["P", 0.875, 0.375, 0.1411], ["P", 0.625, 0.625, 0.1411], ["P", 0.875, 0.875, 0.1411], ["In", 0.0012, 0.9978, 0.0923], ["In", 0.2546, 0.244, 0.0932], ["In", 0.0047, 0.4987, 0.0936], ["In", 0.243, 0.7545, 0.094], ["In", 0.5003, 0.0031, 0.0924], ["In", 0.7488, 0.25, 0.095], ["In", 0.4995, 0.4995, 0.0956], ["In", 0.749, 0.7568, 0.0923], ["P", 0.1309, 0.3695, 0.0454], ["P", 0.3786, 0.1263, 0.0417], ["P", 0.1181, 0.8712, 0.0425], ["P", 0.3582, 0.6104, 0.0532], ["P", 0.6254, 0.3748, 0.0476], ["P", 0.8674, 0.1239, 0.0474], ["P", 0.6225, 0.8814, 0.0428], ["P", 0.8962, 0.6434, 0.0481], ["In", 0.988, 0.2551, 0.004], ["In", 0.2678, 0.9743, 0.999], ["In", 0.9931, 0.7578, 0.984], ["In", 0.2563, 0.482, 0.9933], ["In", 0.5008, 0.2622, 0.995], ["In", 0.7411, 0.0173, 0.9947], ["In", 0.4831, 0.7382, 0.0105], ["In", 0.7518, 0.5218, 0.0157], ["Be", 0.8513, 0.9286, 0.9271], ["O", 0.8384, 0.4236, 0.6609], ["Be", 0.8467, 0.2481, 0.5945], ["Be", 0.0385, 0.1618, 0.7621], ["O", 0.0681, 0.1877, 0.5589], ["Be", 0.2731, 0.5972, 0.6184], ["Be", 0.8677, 0.8818, 0.6411], ["Be", 0.9755, 0.5851, 0.7403], ["Be", 0.4648, 0.237, 0.7706], ["Be", 0.4381, 0.5238, 0.9469], ["Be", 0.2999, 0.2227, 0.6989], ["O", 0.9032, 0.6281, 0.6939], ["Be", 0.2773, 0.7286, 0.9558], ["Be", 0.6581, 0.2432, 0.7395], ["O", 0.7892, 0.8208, 0.6755], ["Be", 0.029, 0.9014, 0.5558], ["O", 0.0518, 0.1577, 0.6455], ["Be", 0.3299, 0.1131, 0.8178], ["Be", 0.8763, 0.1463, 0.9169], ["Be", 0.8746, 0.2402, 0.761], ["Be", 0.0153, 0.8379, 0.8722], ["O", 0.4893, 0.4101, 0.6893], ["O", 0.9731, 0.2725, 0.7928], ["O", 0.4628, 0.1388, 0.8164], ["O", 0.0528, 0.3868, 0.6616], ["O", 0.3595, 0.3581, 0.5863], ["O", 0.7576, 0.5039, 0.5597], ["Be", 0.8147, 0.5231, 0.6907], ["O", 0.1552, 0.6609, 0.6408], ["Be", 0.8273, 0.8754, 0.8445], ["O", 0.652, 0.0807, 0.5903], ["O", 0.9074, 0.4102, 0.9777], ["Be", 0.9886, 0.6235, 0.8281], ["O", 0.5899, 0.909, 0.6972], ["O", 0.6365, 0.5853, 0.4904], ["Be", 0.4759, 0.7099, 0.6494], ["Be", 0.8598, 0.0546, 0.7093], ["Be", 0.0989, 0.7846, 0.6179], ["Be", 0.3303, 0.1078, 0.5619], ["O", 0.4499, 0.5657, 0.8103], ["Be", 0.1535, 0.1694, 0.5221], ["Be", 0.1226, 0.679, 0.9009], ["O", 0.3408, 0.5025, 0.7361], ["O", 0.3423, 0.6117, 0.9562], ["Be", 0.1615, 0.5123, 0.5366], ["O", 0.8072, 0.2103, 0.6426], ["Be", 0.8995, 0.7669, 0.6931], ["O", 0.1935, 0.5374, 0.5827], ["O", 0.7833, 0.2583, 0.9253], ["O", 0.5541, 0.2408, 0.6293], ["Be", 0.4904, 0.4418, 0.8142], ["O", 0.4621, 0.1521, 0.569], ["O", 0.2525, 0.0963, 0.6088], ["O", 0.6934, 0.5386, 0.7057], ["O", 0.9682, 0.5545, 0.6143], ["O", 0.5959, 0.203, 0.8848], ["Be", 0.3948, 0.515, 0.6876], ["O", 0.3645, 0.78, 0.5261], ["Be", 0.6765, 0.6434, 0.6247], ["O", 0.625, 0.522, 0.6271], ["Be", 0.6006, 0.8638, 0.8162], ["O", 0.7319, 0.6891, 0.9146], ["O", 0.5417, 0.5635, 0.9203], ["O", 0.786, 0.0458, 0.928], ["Be", 0.4868, 0.2833, 0.5855], ["O", 0.732, 0.2992, 0.5781], ["O", 0.6291, 0.6354, 0.9899], ["Be", 0.3926, 0.6861, 0.5585], ["Be", 0.3187, 0.7809, 0.7159], ["Be", 0.102, 0.1254, 0.9269], ["O", 0.504, 0.3641, 0.7766], ["O", 0.8612, 0.5837, 0.858], ["Be", 0.3139, 0.8028, 0.6334], ["Be", 0.8361, 0.2908, 0.8762], ["O", 0.3539, 0.2732, 0.7395], ["Be", 0.5012, 0.68, 0.7331], ["Be", 0.2337, 0.6546, 0.8375], ["O", 0.8952, 0.8732, 0.8862], ["O", 0.4846, 0.6207, 0.688], ["Be", 0.6638, 0.8257, 0.6698], ["Be", 0.8119, 0.3817, 0.5501], ["O", 0.0962, 0.4014, 0.5275], ["Be", 0.6817, 0.5672, 0.7523], ["Be", 0.8705, 0.579, 0.5753], ["Be", 0.3867, 0.7779, 0.8039], ["O", 0.0412, 0.7128, 0.8625], ["Be", 0.1945, 0.0773, 0.7169], ["Be", 0.2018, 0.884, 0.8212], ["Be", 0.7711, 0.0216, 0.5857], ["O", 0.3517, 0.3816, 0.4982], ["Be", 0.7053, 0.6003, 0.5307], ["Be", 0.0313, 0.318, 0.5555], ["O", 0.8017, 0.6728, 0.6079], ["Be", 0.8643, 0.9041, 0.756], ["Be", 0.9973, 0.4927, 0.9497], ["O", 0.9072, 0.0119, 0.6637], ["O", 0.3506, 0.827, 0.9759], ["Be", 0.9738, 0.1794, 0.8296], ["Be", 0.6505, 0.9572, 0.7373], ["Be", 0.0265, 0.9516, 0.8094], ["O", 0.094, 0.9287, 0.8546], ["Be", 0.5597, 0.531, 0.8746], ["O", 0.0424, 0.0838, 0.8061], ["O", 0.7791, 0.9848, 0.7368], ["Be", 0.561, 0.3101, 0.6717], ["O", 0.6387, 0.6163, 0.8472], ["O", 0.2135, 0.0764, 0.9482], ["Be", 0.6747, 0.1702, 0.9255], ["O", 0.3736, 0.6992, 0.6103], ["O", 0.5378, 0.4111, 0.858], ["O", 0.8553, 0.3515, 0.5047], ["O", 0.2103, 0.599, 0.8813], ["Be", 0.7449, 0.3743, 0.7991], ["Be", 0.4792, 0.9277, 0.6727], ["Be", 0.1473, 0.0549, 0.8432], ["O", 0.9432, 0.6126, 0.9398], ["Be", 0.6366, 0.6334, 0.9418], ["O", 0.9902, 0.1619, 0.9461], ["O", 0.9257, 0.1497, 0.7315], ["Be", 0.5491, 0.0777, 0.7861], ["O", 0.1534, 0.1489, 0.8806], ["Be", 0.1038, 0.8701, 0.7286], ["Be", 0.1205, 0.1201, 0.603], ["Be", 0.9146, 0.6623, 0.6393], ["O", 0.2126, 0.3887, 0.8635], ["O", 0.9561, 0.8346, 0.7304], ["O", 0.1101, 0.9865, 0.7046], ["Be", 0.5865, 0.5192, 0.6766], ["O", 0.142, 0.6207, 0.5069], ["O", 0.5488, 0.3902, 0.5641], ["O", 0.2625, 0.0058, 0.8218], ["O", 0.1188, 0.5595, 0.7174], ["Be", 0.6554, 0.4396, 0.5873], ["O", 0.8741, 0.8836, 0.9716], ["O", 0.3595, 0.1907, 0.8865], ["Be", 0.9068, 0.1234, 0.6354], ["O", 0.2755, 0.7758, 0.8281], ["O", 0.153, 0.1864, 0.7388], ["Be", 0.3308, 0.0667, 0.6469], ["Be", 0.6278, 0.319, 0.8653], ["O", 0.6165, 0.1461, 0.9694], ["Be", 0.2063, 0.5053, 0.7523], ["Be", 0.391, 0.908, 0.534], ["O", 0.3199, 0.5041, 0.648], ["Be", 0.6789, 0.2081, 0.6092], ["Be", 0.4423, 0.4601, 0.5688], ["O", 0.2305, 0.5706, 0.7987], ["Be", 0.9839, 0.0737, 0.5578], ["O", 0.8755, 0.1111, 0.584], ["O", 0.2628, 0.2229, 0.8124], ["O", 0.933, 0.3479, 0.5864], ["O", 0.9696, 0.978, 0.5224], ["O", 0.0591, 0.7788, 0.5653], ["Be", 0.4237, 0.3903, 0.7369], ["O", 0.755, 0.2729, 0.7696], ["O", 0.411, 0.4057, 0.969], ["O", 0.9409, 0.6002, 0.5337], ["Be", 0.3018, 0.3827, 0.6319], ["O", 0.9213, 0.3918, 0.8967], ["Be", 0.5485, 0.6593, 0.8099], ["Be", 0.097, 0.5679, 0.6128], ["Be", 0.0209, 0.3977, 0.7822], ["Be", 0.7793, 0.3138, 0.671], ["Be", 0.8523, 0.6387, 0.9062], ["Be", 0.78, 0.7805, 0.5767], ["O", 0.1908, 0.7738, 0.7118], ["O", 0.6004, 0.7464, 0.6376], ["Be", 0.1167, 0.2746, 0.6601], ["Be", 0.3208, 0.3208, 0.5397], ["O", 0.5964, 0.9595, 0.7831], ["O", 0.9733, 0.6621, 0.7811], ["Be", 0.2476, 0.2626, 0.8588], ["O", 0.7364, 0.7305, 0.5347], ["O", 0.2113, 0.864, 0.6199], ["Be", 0.5237, 0.103, 0.6122], ["Be", 0.9962, 0.7879, 0.7762], ["O", 0.1462, 0.7419, 0.9437], ["O", 0.3862, 0.7269, 0.7543], ["O", 0.0292, 0.4851, 0.8267], ["O", 0.7058, 0.8326, 0.8441], ["Be", 0.7508, 0.5569, 0.8316], ["Be", 0.5654, 0.0832, 0.5431], ["O", 0.6013, 0.6648, 0.7627], ["O", 0.1275, 0.4678, 0.9433], ["O", 0.3059, 0.0916, 0.6936], ["O", 0.9745, 0.7872, 0.6443], ["Be", 0.0465, 0.45, 0.704], ["Be", 0.0445, 0.6771, 0.5348], ["Be", 0.268, 0.1237, 0.9075], ["O", 0.1597, 0.3903, 0.7736], ["Be", 0.1893, 0.4778, 0.8983], ["O", 0.4259, 0.5686, 0.5446], ["Be", 0.17, 0.454, 0.8219], ["O", 0.746, 0.3522, 0.8477], ["O", 0.898, 0.1754, 0.8673], ["O", 0.8069, 0.8991, 0.5949], ["Be", 0.4771, 0.1788, 0.8665], ["O", 0.6311, 0.1325, 0.5017], ["Be", 0.0371, 0.0385, 0.6712], ["O", 0.0735, 0.9963, 0.5877], ["O", 0.1065, 0.8702, 0.7806], ["O", 0.9024, 0.8893, 0.8034], ["O", 0.2741, 0.2033, 0.5321], ["O", 0.5069, 0.9663, 0.5262], ["O", 0.1265, 0.1461, 0.4767], ["Be", 0.9385, 0.4726, 0.8614], ["Be", 0.8618, 0.3551, 0.9373], ["O", 0.2487, 0.2894, 0.6606], ["Be", 0.1502, 0.6645, 0.6904], ["O", 0.4527, 0.019, 0.6393], ["O", 0.2935, 0.9818, 0.5484], ["Be", 0.6852, 0.7251, 0.8708], ["Be", 0.2142, 0.9656, 0.5886], ["Be", 0.9464, 0.4224, 0.6316], ["O", 0.5616, 0.1603, 0.749], ["O", 0.5031, 0.7828, 0.8231], ["O", 0.7425, 0.5013, 0.7881], ["Be", 0.3538, 0.5842, 0.7774], ["O", 0.9592, 0.45, 0.7414], ["O", 0.3914, 0.8215, 0.6746], ["O", 0.6707, 0.2934, 0.6955], ["Be", 0.2293, 0.2713, 0.7685]]}, "definitions": "The barrier for holes is the channel's valence edge less the insulator's, and that for electrons is the insulator's conduction edge less the channel's. By our own rule, the glass's valence edge passes over one filled level for every 20 anions, which in oxides usually puts it 0.2 to 0.7 eV under the highest, and with nitrogen can put it further. Its conduction edge passes over up to as many empty levels that are spread over fewer than ten atoms.", "run_times": ["r²SCAN and HSE06 on the channel's crystal in our DFT code (8 atoms): 28 s on 16 vCPUs (AMD EPYC).", "melt, quench and vibrations of the glass with PET-MAD, 6 runs (152 atoms): 3,662 to 5,825 s each on 4 vCPUs (AMD EPYC).", "r²SCAN relaxation of the glass in our DFT code, 6 runs (152 atoms): 61 to 230 s each on 16 vCPUs (AMD EPYC, Intel Xeon).", "levels of the glass in our DFT code, once with HSE06 and twice with dielectric-dependent PBE0, 6 runs (152 atoms): 126 to 235 s each on 16 vCPUs (AMD EPYC, Intel Xeon).", "melt and quench of the insulator on the channel with PET-MAD, 10 runs (310 atoms): 820 to 2,294 s each on 16 vCPUs (AMD EPYC, Intel Xeon).", "r²SCAN relaxation of the stack in our DFT code, 10 runs (310 atoms): 160 to 337 s each on 16 vCPUs (AMD EPYC, Intel Xeon)."]}